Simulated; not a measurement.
{"formula": "HfTi3Sb2", "space_group": "Pmc2_1", "property": "magnetic ground state among collinear orders", "method": {"name": "r²SCAN", "program": "dft", "known_error": "On metals with no moment on V to Ni or in an f shell in our tests, it told rightly whether a magnet has a net moment or is an antiferromagnet in 4 of 7, gave moments to 7 of 18 that have no magnetic order, and made weak magnets' moments several times too large. Its competing phases and elements may have used any of our builds. Put on one zero, their energies agreed within 0.13 meV per atom in nine of ten, but about one magnetic run in fifty ended in another state."}, "notes": ["The moments are spins alone, and a site's is that within a sphere whose radius is about 0.4 of its atom's shortest bond.", "A label such as Ti2 counts that element's sites, in the structure's order.", "The values with spin–orbit coupling rest on a further run, with no atom moved and the spins started along c. All the others leave it out."], "caution": "Some of these results are doubtful; see the notes after them.", "structure": {"cell": {"a": 3.756, "b": 8.75, "c": 7.12}, "sites": [["Hf", "2a", 0, 0.0783, 0], ["Ti", "2a", 0, 0.3151, 0.4378], ["Ti", "2b", 0.5, 0.1872, 0.6893], ["Ti", "2b", 0.5, 0.4244, 0.1242], ["Sb", "2a", 0, 0.3884, 0.8246], ["Sb", "2b", 0.5, 0.1212, 0.3017]], "relaxed_in": "r²SCAN", "starting_structure": "a calculated one from the Alexandria database"}, "values": {"magnetic_order": "antiferromagnetic", "kind_of_order_is_decided_in_this_method": true, "net_moment_μB_per_formula_unit": 0.0, "site_moments_μB": {"Ti2": [0.47, -0.47], "Ti3": [0.22, -0.22]}, "with_spin_orbit": {"sizes_of_spin_moments_μB": {"Ti": {"from": 0.0, "to": 0.46}}}, "without_it_on_the_same_k_points": {"sizes_of_spin_moments_μB": {"Ti": {"from": 0.0, "to": 0.46}}}, "list_of_orders": [{"order": "the ground state's order (spins opposed in all of the Ti2–Ti3 pairs at 3.43 Å, none at 3.73 Å, all of the Ti2–Ti2 pairs at 3.76 Å, all at 4.84 Å and all at 6.53 Å)", "energy_meV_per_magnetic_atom": -7.5}, {"order": "spins opposed in all of the Ti2–Ti3 pairs at 3.43 Å, all at 3.73 Å, all of the Ti2–Ti2 pairs at 3.76 Å, half at 4.84 Å and half at 6.53 Å (0.4 μB on only 3/4 of the Ti)", "energy_meV_per_magnetic_atom": -3.6}, {"order": "spins opposed in all of the Ti2–Ti2 pairs at 3.76 Å, none at 4.84 Å and none at 6.53 Å (0.4 μB on only half of the Ti)", "energy_meV_per_magnetic_atom": -1.9}, {"order": "parallel spins on Ti2 with Ti3 opposed (0.3 μB on only half of the Ti)", "energy_meV_per_magnetic_atom": 0}]}, "ground_state": {"method": "r²SCAN", "program": "dft", "energy_above_hull_meV_per_atom": 24}, "notes_on_the_results": {"notes": ["By their coarse meshes of k-points, the list's energies can be several meV off.", "Spins are opposed in all of the Ti2–Ti2 pairs at 3.76 Å and in all at 4.84 Å. The spins form alternating (102) layers, 2.6 Å apart. DFT often gives a metal weak moments that the real one lacks, so this one's may not be real.", "This is the lowest state found from 11 collinear starts. The list's distances and energies, per magnetic atom, are from rougher runs with fewer k-points, on the structure relaxed from parallel spins. With the full k-points, and relaxed only where that promised a gain, this state lies 7.9 meV per magnetic atom below parallel spins. Relaxing this order promised next to no gain, so its structure is the one to which the parallel start relaxed. The list leaves out further states, from −0.5 up. The atoms that count as magnetic here are 1/3 of the Ti."]}}